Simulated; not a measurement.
{"formula": "Zr5Zn2Sb", "space_group": "I4/mcm", "property": "magnetic ground state among collinear orders", "method": {"name": "r²SCAN", "program": "dft", "known_error": "On metals with no moment on V to Ni or in an f shell in our tests, it told rightly whether a magnet has a net moment or is an antiferromagnet in 4 of 7, gave moments to 7 of 18 that have no magnetic order, and made weak magnets' moments several times too large. Its competing phases and elements may have used any of our builds. Put on one zero, their energies agreed within 0.13 meV per atom in nine of ten, but about one magnetic run in fifty ended in another state."}, "notes": ["The moments are spins alone, and a site's is that within a sphere whose radius is about 0.4 of its atom's shortest bond.", "A label such as Zr1 counts that element's sites, in the structure's order.", "The values with spin–orbit coupling rest on a further run, with no atom moved and the spins started along c. All the others leave it out.", "r²SCAN can give a metal moments that are too large, or that the real one lacks, and can choose the wrong order."], "caution": "Some of these results are doubtful; see the notes after them.", "values": {"magnetic_order": "ferromagnetic", "kind_of_order_is_decided_in_this_method": true, "net_moment_μB_per_formula_unit": 4.41, "magnetisation_T": 0.31, "site_moments_μB": {"Zr1": 0.72, "Zr2": 0.42, "Sb": -0.05}, "spin_polarisation_at_fermi_level_percent": -22, "with_spin_orbit": {"sizes_of_spin_moments_μB": {"Zr": {"from": 0.42, "to": 0.73}}, "net_spin_moment_μB_per_formula_unit": 4.44}, "without_it_on_the_same_k_points": {"sizes_of_spin_moments_μB": {"Zr": {"from": 0.42, "to": 0.73}}, "net_spin_moment_μB_per_formula_unit": 4.44}, "list_of_orders": [{"order": "parallel spins", "energy_meV_per_magnetic_atom": 0}, {"order": "spins opposed in half of the Zr2–Zr2 pairs at 3.16 Å, none of the Zr1–Zr2 pairs at 3.30 Å, half of the Zr2–Zr2 pairs at 3.53 Å and none at 3.77 Å (0.2 to 0.7 μB on Zr)", "energy_meV_per_magnetic_atom": 14.0}, {"order": "spins opposed in none of the Zr2–Zr2 pairs at 3.16 Å, all at 3.53 Å and all at 3.77 Å (0.5 μB on only 4/5 of the Zr)", "energy_meV_per_magnetic_atom": 14.5}, {"order": "spins opposed in all of the Zr2–Zr2 pairs at 3.16 Å, none of the Zr1–Zr2 pairs at 3.30 Å, all of the Zr2–Zr2 pairs at 3.53 Å and none at 3.77 Å (0.2 to 0.6 μB on Zr)", "energy_meV_per_magnetic_atom": 23}]}, "structure": {"cell": {"a": 7.253, "c": 12.768}, "sites": [["Zr", "4c", 0, 0, 0], ["Zr", "16l", 0.1634, 0.6634, 0.1477], ["Zn", "8h", 0.3713, 0.8713, 0], ["Sb", "4a", 0, 0, 0.25]], "relaxed_in": "r²SCAN", "starting_structure": "a calculated one from the Alexandria database"}, "ground_state": {"method": "r²SCAN", "program": "dft", "energy_above_hull_meV_per_atom": 51}, "notes_on_the_results": {"notes": ["By their coarse meshes of k-points, the list's energies can be several meV off.", "The polarisation is averaged over about 0.1 eV, and is negative since it favours the minority spin.", "This is the lowest state found from 19 collinear starts. The list's distances and energies, per Zr, are from rougher runs with fewer k-points, on the structure relaxed from parallel spins. With the two compared states relaxed and with the full k-points, the best other state (spins opposed in none of the Zr2–Zr2 pairs at 3.16 Å, all at 3.53 Å and all at 3.77 Å) lies 9.0 meV per Zr higher. The list leaves out further states, from +17.7 up."]}}